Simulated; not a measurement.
{"formula": "MgAgZn2", "space_group": "Pmmn", "property": "orbital make-up of the electronic states", "method": {"name": "r²SCAN, with Löwdin's projections of the states", "program": "our DFT code", "known_error": "In our tests on 61 crystals, our DFT code and VASP agreed within 0.05 eV on a centre and 1 point on a share nine times in ten, but another choice of orbitals often changes a share by 10 to 60% of itself, and typically moves a centre by 0.1 eV, or by 0.3 for an early metal's d and 0.7 for a metal's p."}, "notes": ["Our DFT code projects the states on free atoms' orbitals, made orthogonal by Löwdin's method, and our own script averages over energy, so counts and shares are approximate.", "A shell's centre is the mean energy of the middle 80% of its filled states, over all its element's atoms, and its marks are the means around their 10% and 90% points. Its count includes its share of the bonds, so a formally empty shell has one too.", "In our tests against measurement (in arXiv:1505.05245 and arXiv:2007.11150), r²SCAN put the d states of Zn and Cd 1.6 to 3.2 eV too high.", "Energies are from the Fermi level, and states are counted down to −12 eV, or −17 for Zn 3d. A shell may have gaps between its marks, so its centre is a mean and needn't be a level. Weight in a distant band can pull a mark far out, and the centre too.", "Densities of states are of both spins, and are converged to about 5%, except beside narrow peaks and in dips. Those at the Fermi level are averaged over about 0.1 eV, so beside a steep edge they take in its tail."], "caution": "Some of these results are doubtful; see the notes after them.", "values": {"filled_shells": {"Ag 4d": {"electrons_per_atom": 9.9, "centre_eV": -5.61, "lower_mark_eV": -6.6, "upper_mark_eV": -4.8}, "Zn 3d": {"electrons_per_atom": 10.0, "centre_eV": -7.82, "lower_mark_eV": -8.1, "upper_mark_eV": -7.3}}, "states_at_the_fermi_level_per_eV_per_atom": 0.23, "mean_states_per_eV_per_atom_in_ranges_from_the_fermi_level": {"−1.5 to 0 eV": 0.28, "−0.3 to 0 eV": 0.23, "0 to 0.3 eV": 0.24, "0 to 1.5 eV": 0.23}, "shares_at_the_fermi_level_percent": {"Ag 4d": 3, "Zn 3d": 1, "the rest": 96}, "states_at_the_fermi_level_per_eV_per_atom_of_its_element": {"Ag 4d": 0.032, "Zn 3d": 0.004}}, "structure": {"origin_choice": 2, "cell": {"a": 4.536, "b": 5.694, "c": 4.96}, "sites": [["Mg", "2a", 0.25, 0.25, 0.1509], ["Ag", "2b", 0.25, 0.75, 0.1781], ["Zn", "4e", 0.25, 0.5038, 0.6546]], "relaxed_in": "r²SCAN", "starting_structure": "a calculated one from the Open Quantum Materials Database"}, "ground_state": {"method": "r²SCAN", "program": "our DFT code", "energy_above_hull_meV_per_atom": 41, "magnetic_order": "none"}, "notes_on_the_results": {"notes": ["Within 1.5 eV of the Fermi level the density of states, per eV and atom and averaged over about 0.1 eV, is highest (0.33) at −1.25 eV. Within 1.5 eV of the Fermi level it is lowest (0.18) at +1.10 eV.", "The rest of the states lies in shells that aren't named, such as most elements' outer s, or in no orbital, as between the atoms. At the Fermi level it is so large that the named shells are a poor description. Most metals' empty p shells aren't projected on, so their neighbours' counts and shares take in part of that weight."]}, "run_times": {"this_property": ["Our DFT code, r²SCAN single point with density of states (8 atoms, 336 k-points, 2,340-point k-mesh for the density of states): 17 s on 16 vCPUs (AMD EPYC)."]}}